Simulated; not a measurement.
{"formula": "Pa3SiN6", "space_group": "Cmc2_1", "property": "refractive index and optical absorption", "method": {"name": "r²SCAN by independent particles, moved to HSE06's gap, without excitons, local fields, phonons or spin–orbit coupling", "program": "dft", "known_error": "In our test on PbTe, whose gap spin–orbit coupling nearly closes, this method falsely made it a solar cell of 28% efficiency."}, "notes": ["Spin–orbit coupling, which is left out, may change the gap and this spectrum.", "The onsets share the error of HSE06's gap. We have no test on such magnets, and in our tests on 44 magnetic insulators of 3d metals HSE06 missed the measured gap by 0.7 eV on average.", "Coordinates of k are in the reciprocal axes of the conventional cell.", "The remaining notes are on the crystal's structure and ground state.", "Few compounds of Pa have been made, so a missing competing phase is likelier than usual.", "The ground state's two gaps alone don't show whether spin–orbit coupling has inverted the bands.", "r²SCAN can choose the wrong magnetic order, or give one to a crystal that really has none."], "caution": "Some of these results are doubtful; see the notes after them.", "values": {"refractive_index_at_long_wavelengths": 3.5, "electronic_permittivity": 12.2, "refractive_index_at_589_nm": 2.74, "refractive_index_at_589_nm_by_polarisation": {"along a": 2.85, "along b": 2.71, "along c": 2.66}, "birefringence_at_long_wavelengths": 0.454, "birefringence_at_589_nm": 0.19, "abbe_number": null, "onset_of_direct_absorption_at_1_per_μm_eV": 0.77, "onset_above_band_gap_eV": 0.01, "onset_of_direct_absorption_at_10_per_μm_eV": 0.84, "direct_absorption_at_589_nm_per_μm": 4.4, "efficiency_of_an_ideal_solar_cell_0.5_μm_thick_by_direct_absorption_percent": 24.8}, "structure": {"cell": {"a": 8.96, "b": 11.314, "c": 5.374}, "sites": [["Pa", "4a", 0, 0.107, 0], ["Pa", "8b", 0.1894, 0.3919, 0.033], ["Si", "4a", 0, 0.3047, 0.5805], ["N", "4a", 0, 0.2822, 0.2584], ["N", "4a", 0, 0.4509, 0.6867], ["N", "8b", 0.1496, 0.2371, 0.7415], ["N", "8b", 0.1579, 0.0122, 0.2703]], "relaxed_in": "r²SCAN", "starting_structure": "a calculated one from the Alexandria database"}, "ground_state": {"method": "r²SCAN", "program": "dft", "energy_above_hull_meV_per_atom": 70, "magnetic_order": "ferromagnetic"}, "notes_on_the_results": {"notes": ["Spin–orbit coupling takes much of r²SCAN's gap, so this spectrum, which lacks it, may be far from the real one.", "Every transition is moved up by 0.52 eV, which makes the least direct gap 0.77 eV, as in HSE06. That is also its band gap, to within 0.02 eV.", "The transition across r²SCAN's least direct gap, at a point near k = (0.64, 0.21, 0), is weak: its Kane energy 2|p|²/m is 0.04 eV, as a mean over polarisations (0.10 along a, 0.01 along b and 0.00 along c). No transition at that point up to 3.0 eV higher has a mean Kane energy of 1 eV. But absorption is strong just above that gap, so the transition across the least direct gap doesn't describe the edge.", "The polarisations' onsets lie close together: their spread, from where one reaches 1 per μm to where all do, is 0.06 eV.", "Up to 8 eV, the mean ε₂, smoothed by 0.1 eV, has peaks of 11 at 1.0 eV and 9.7 at 4.3 eV.", "Light of 589 nm lies above the direct gap, so the index there is the real part of a complex one, which we haven't tested and which can change fast with the wavelength. The mean index rises by 0.2710 from 656 to 486 nm, for an Abbe number of 6.5, which doesn't count, since the crystal absorbs at or near those wavelengths.", "Sunlight (AM1.5G) offers 57.2 mA/cm² above the band gap of 0.76 eV, of which a film 500 nm thick on a mirror, with no reflection at its front, absorbs 56.4. With only the radiative loss of a perfect absorber with that gap, a film's efficiency would be 24.8%. That is as uncertain as the absorption near the edge.", "The shift exceeds the gap that it corrects, so the strength of the absorption near the edge is uncertain. Where that absorption is strong, the index is uncertain too, even at long wavelengths. In a magnet one shift for all transitions is crude, and those within an ion's own shell, which colour many such crystals, are missing. With Pa, spin–orbit coupling could lower the edge by anything from almost nothing to about 1.2 eV, and no value from this spectrum is corrected for that. If p, d or f levels of Pa form a band edge, spin–orbit coupling mixes them, which can brighten a weak or forbidden transition, though not one that parity forbids. r²SCAN misplaces the f levels of Pa, so the transitions from or to them are unreliable.", "The remaining notes are on the crystal's structure and ground state.", "In r²SCAN, a gap as narrow as this crystal's is often half the real one, or less."]}, "run_times": {"this_property": ["HSE06 single point with band energies, 4 runs (20 atoms, 36 k-points, spin-polarised): from 7.0 min (bands at 7 k-points) to 15 min (bands at 9 k-points) on 16 vCPUs (Intel Xeon), summing to 42 min.", "PBEsol+U single point, 2 runs (20 atoms, 12 k-points, spin-polarised): 29 to 60 s each on 4 vCPUs (Intel Xeon).", "PBEsol+U search for the lowest filling of the orbitals (20 atoms, 12 k-points, spin-polarised, light settings): 3.5 min on 4 vCPUs (Intel Xeon).", "r²SCAN single point with independent-particle optics, 2 runs (20 atoms, 192 k-points, spin-polarised): 1.9 min (1 k-point for the optics, 96 empty bands) and 17 min (132 empty bands, k·p interpolation between the k-points) on 16 vCPUs (Intel Xeon).", "Together these used 17 vCPU-hours."]}}